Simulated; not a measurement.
{"formula": "Ca4VF10", "space_group": "C2/m", "property": "lattice thermal conductivity", "of": {"temperature_K": 300}, "method": {"name": "the phonons' Boltzmann equation with three-phonon, four-phonon and isotope scattering but none by spins, and wave-like tunnelling between branches, on forces from r²SCAN+U", "program": "The DFT code, phono3py 4.13 and FourPhonon 1.3, with our own scripts for the force constants", "known_error": "In our test of r²SCAN near 300 K on 7 crystals with such strongly damped phonons, it was typically a factor of 1.4 from the measured value, and mostly too low. None of those was a metal or a magnet, or held hydrogen."}, "notes": ["The crystal is taken as perfectly ordered, and any mixing of its elements on one kind of site, as in a solid solution, would usually lower the conductivity, and greatly if their masses differ widely.", "The conductivity is a mean over directions, for the perfect lattice as it is at 0 K, whether or not that survives to this temperature.", "The force constants were fitted to the forces in 48 randomly displaced supercells, with Born charges found by perturbation theory with PBEsol+U, on the crystal as relaxed in that, with a U of 2.4 eV on V.", "The forces are those of the antiferromagnetic state that was calculated, at 0 K. Heat that the spins carry is left out, and so is their scattering of phonons. That scattering would lower the lattice's part, above all where the spins are disordered. In our test at 300 K, MnF₂, MnO and MnTe, and NiO and Fe₂O₃ with a U, came out at 0.7 to 1.4 times their measured conductivities, but Cr₂O₃ at 3.4 times.", "The strongest bonds set the cubic forces' share, which says little of a loosely held atom.", "The carriers' medians are weighted by the heat that each mode carries, and that of the free path needn't be the product of the other two. These medians follow whichever modes still carry the heat, so more scattering can raise them.", "Branches are counted from the lowest at each wavevector.", "The phonons' mesh has 546 wavevectors, and a listed mode's share of the heat is that of all its equivalent wavevectors together. The modes nearest Γ also stand for the longer waves that the mesh misses, so their shares, and those of the lowest frequencies, depend on the mesh.", "Tunnelling between branches is in the conductivity, and is left out of the shares of the heat and of the medians.", "An element's sites are numbered in the order in which the structure lists them.", "The heat capacity and the diffusivity too are the vibrations' alone.", "Wavevectors q are in the reciprocal axes of the conventional cell.", "The remaining notes are on the crystal's structure and ground state.", "In our tests on five chlorides and bromides, the gap in r²SCAN with a U was up to 1.5 eV too narrow. We have tested no fluoride, whose gap may be several eV too narrow.", "r²SCAN+U can choose the wrong magnetic order, or give one to a crystal that really has none."], "caution": "Some of these results are doubtful; see the notes after them.", "structure": {"cell": {"a": 6.841, "b": 3.722, "c": 15.459, "beta": 96.68}, "sites": [["Ca", "4i", 0.1969, 0, 0.6026], ["Ca", "4i", 0.409, 0, 0.1918], ["V", "2a", 0, 0, 0], ["F", "4i", 0.0643, 0, 0.1391], ["F", "4i", 0.1487, 0, 0.4491], ["F", "4i", 0.2453, 0, 0.7565], ["F", "4i", 0.3619, 0, 0.0425], ["F", "4i", 0.4575, 0, 0.3458]], "relaxed_in": "r²SCAN+U (U = 1 eV on V)", "starting_structure": "a calculated one from the Alexandria database"}, "values": {"conductivity_W_per_m_K": 4.0, "conductivity_by_axis_W_per_m_K": {"a": 3.6, "b": 3.9, "c": 4.5}, "isotopically_pure_conductivity_W_per_m_K": 4.0, "conductivity_in_100_nm_grains_W_per_m_K": 3.5, "conductivity_by_axis_within_one_100_nm_grain_W_per_m_K": {"a": 3.1, "b": 3.5, "c": 3.8}, "frequency_below_which_heat_is_carried_in_100_nm_grains_cm-1": {"50%": 108, "90%": 268}, "percent_of_heat_by_the_lowest_three_branches_in_100_nm_grains": 32, "lattice_thermal_diffusivity_mm2_per_s": 1.4, "isochoric_heat_capacity_MJ_per_m3_K": 2.77, "heat_carriers": {"median_free_path_nm": 8.6, "median_speed_km_per_s": 3.5, "median_lifetime_ps": 2.3, "percent_of_heat_capacity_that_carries_half_the_heat": 1.3}, "frequency_below_which_heat_is_carried_cm-1": {"50%": 94, "90%": 252}, "percent_of_heat_by_frequency_cm-1": {"0 to 50": 23, "50 to 100": 28, "100 to 150": 22, "150 to 200": 10, "200 to 250": 5, "250 to 300": 6, "over 300": 5}, "percent_of_heat_by_branch": {"1": 8, "2": 19, "3": 12, "4": 11, "5": 10, "6": 5, "7 to 45": 35}, "modes_that_carry_the_most_heat": [{"branch": 2, "at": "q = (0, 1/13, 0)", "equivalent_wavevectors": 2, "frequency_cm-1": 29, "speed_km_per_s": 4.1, "lifetime_ps": 33, "percent_of_heat": 2.7}, {"branch": 2, "at": "q = (0, 0, 1/3)", "equivalent_wavevectors": 2, "frequency_cm-1": 28, "speed_km_per_s": 4.0, "lifetime_ps": 30, "percent_of_heat": 2.5}, {"branch": 3, "at": "q = (0, 0, 1/3)", "equivalent_wavevectors": 2, "frequency_cm-1": 47, "speed_km_per_s": 6.5, "lifetime_ps": 11, "percent_of_heat": 2.5}, {"branch": 4, "at": "q = (1/7, 0, −1/3)", "equivalent_wavevectors": 2, "frequency_cm-1": 68, "speed_km_per_s": 6.9, "lifetime_ps": 10, "percent_of_heat": 2.2}, {"branch": 5, "at": "q = (0, 1/13, 1/3)", "equivalent_wavevectors": 4, "frequency_cm-1": 68, "speed_km_per_s": 6.6, "lifetime_ps": 5.8, "percent_of_heat": 2.2}, {"branch": 1, "at": "q = (0, 0, 1/3)", "equivalent_wavevectors": 2, "frequency_cm-1": 28, "speed_km_per_s": 4.0, "lifetime_ps": 24, "percent_of_heat": 2.1}, {"branch": 2, "at": "q = (1/7, 0, 0)", "equivalent_wavevectors": 2, "frequency_cm-1": 27, "speed_km_per_s": 3.9, "lifetime_ps": 28, "percent_of_heat": 2.0}, {"branch": 5, "at": "q = (1/7, 1/13, 1/3)", "equivalent_wavevectors": 4, "frequency_cm-1": 87, "speed_km_per_s": 6.6, "lifetime_ps": 5.5, "percent_of_heat": 1.7}], "heat_capacity_weighted_anharmonic_linewidth_percent_of_frequency": 5.8, "cubic_forces_at_classical_thermal_displacements_percent_of_harmonic": 19, "four_phonon_percent_of_heat_carrying_phonons_scattering": 8, "tunnelling_percent_of_conductivity": 27}, "ground_state": {"method": "r²SCAN+U", "program": "dft", "energy_above_hull_meV_per_atom": 50, "magnetic_order": "antiferromagnetic"}, "notes_on_the_results": {"notes": ["The conductivity would be 7% higher without four-phonon scattering, and 1% lower in the relaxation-time approximation.", "Our own correction for the longest sound waves, which phono3py's mesh samples poorly, gives 9% of the conductivity.", "The grains' walls are taken to scatter every phonon. The conductivity in grains includes 1.1 W/(m K) of tunnelling, which was calculated again with the walls' scattering added to the modes' widths. The values by axis within one grain include tunnelling.", "Tunnelling isn't calculated again for the mean values without four-phonon scattering and with one isotope of each element, but is held at 1.1 W/(m K).", "By the fitted force constants, the lowest optical mode at Γ is 81 cm⁻¹, moving the atoms mostly along a, with 43% of its kinetic energy on F (15% on F2 and 15% on F4), 35% on Ca (31% on Ca1) and 23% on V; and the lowest mode of the waves that double the cell, at q = (0, 0, 1/2), is 41 cm⁻¹, moving the atoms mostly along b, with 45% of its kinetic energy on F (17% on F4 and 14% on F1), 30% on Ca (26% on Ca2) and 25% on V. A mode can be low because its atoms are heavy, so these shares needn't show which atom is held most loosely.", "At 300 K its phonons are strongly damped. Heat then also shifts their frequencies, which is left out, and can change the value by a third or more.", "A separate calculation of its harmonic spectrum, by frozen waves, found no imaginary mode at its own wavevectors.", "The remaining notes are on the crystal's structure and ground state.", "The crystal's relaxation began in space group R-3m with 15 atoms in the primitive cell, and didn't keep that symmetry."]}, "run_times": {"this_property": ["Drawing of randomly displaced supercells: 2 s on 4 vCPUs (AMD EPYC).", "r²SCAN+U single point, 52 runs (spin-polarised): from 28 s (90 atoms, 4 k-points) to 3.7 min (150 atoms, 6 k-points) on 16 vCPUs, summing to 69 min.", "PBEsol+U single point (30 atoms, 36 k-points, spin-polarised): 47 s on 4 vCPUs (Intel Xeon).", "PBEsol+U single point (30 atoms, 100 k-points, spin-polarised): 14 s on 16 vCPUs (Intel Xeon).", "PBEsol+U relaxation (30 atoms, 36 k-points, spin-polarised, 6 steps): 12 s on 16 vCPUs (AMD EPYC).", "PBEsol+U single point with band energies, 2 runs (30 atoms, 100 k-points, spin-polarised): 18 s (bands at 25 k-points) and 53 s (bands at 61 k-points) on 16 vCPUs.", "PBEsol+U DFPT permittivity and Born charges with their ground state (30 atoms, 48 k-points, further k-points of its own for the field's response, spin-polarised): 77 s on 16 vCPUs (Intel Xeon).", "phono3py and FourPhonon, phonon Boltzmann transport with three-phonon scattering and randomly sampled four-phonon processes, after a fit of force constants to given forces (15 atoms, 546 three-phonon q-points): 9.4 min on 16 vCPUs (AMD EPYC).", "Together these used 22 vCPU-hours."]}}